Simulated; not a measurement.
{"formula": "TiNbSi2Sb2", "space_group": "P4mm", "property": "electric field gradients and quadrupole couplings", "method": {"name": "r²SCAN", "program": "dft", "known_error": "In our tests on 74 crystals, 83 quadrupole couplings of various elements lay typically 10% from the measured ones, and within 25% four times in five, though small ones can be far off."}, "notes": ["The gradients are for atoms at rest. Vzz is the tensor's principal value of largest size. A coupling is the size of eQVzz/h, for the isotope's tabulated quadrupole moment Q (Stone, IAEA, INDC(NDS)-0833, 2021). A site's number counts its element's sites in the structure's order.", "Spin–orbit coupling is left out, which can move the gradients at and beside Sb. In our tests it moved some heavy elements' by next to nothing, and Bi's in Bi₂Se₃ by over half."], "caution": "Some of these results are doubtful; see the notes after them.", "structure": {"cell": {"a": 3.633, "c": 8.222}, "sites": [["Ti", "1a", 0, 0, 0], ["Nb", "1b", 0.5, 0.5, 0.4792], ["Si", "2c", 0.5, 0, 0.2375], ["Sb", "1a", 0, 0, 0.6299], ["Sb", "1b", 0.5, 0.5, 0.8619]], "relaxed_in": "r²SCAN", "starting_structure": "a calculated one from the Open Quantum Materials Database"}, "values": {"sites": {"Ti": {"Vzz_1e21_V_per_m2": -2.13, "asymmetry": 0.0, "isotope": "49Ti", "quadrupole_coupling_size_MHz": 12.7, "highest_NQR_line_MHz": 2.73}, "Nb": {"Vzz_1e21_V_per_m2": -4.9, "asymmetry": 0.0, "isotope": "93Nb", "quadrupole_coupling_size_MHz": 37.9, "highest_NQR_line_MHz": 6.32}, "Si": {"Vzz_1e21_V_per_m2": -4.76, "asymmetry": 0.11}, "Sb1": {"Vzz_1e21_V_per_m2": 3.54, "asymmetry": 0.0, "Vzz_axis": "along c (towards a neighbouring Ti)", "isotope": "121Sb", "quadrupole_coupling_size_MHz": 46.4, "highest_NQR_line_MHz": 13.9}, "Sb2": {"Vzz_1e21_V_per_m2": 15.7, "asymmetry": 0.0, "Vzz_axis": "along c", "isotope": "121Sb", "quadrupole_coupling_size_MHz": 207, "highest_NQR_line_MHz": 62.0}}}, "ground_state": {"method": "r²SCAN", "program": "dft", "energy_above_hull_meV_per_atom": 24, "magnetic_order": "none"}, "notes_on_the_results": {"notes": ["By Löwdin's projections, Sb1's p orbital along the axis of Vzz holds 1.12 electrons, and the two across it 1.11 each on average; Sb2's p orbital along the axis of Vzz holds 1.07 electrons, and the two across it 1.19 each on average. These counts move charge from anions to cations, so they compare only between sites with like neighbours, and to about 0.03 electron. In our tests an imbalance of under 0.2 electron followed the gradient poorly.", "At Ti, Nb and Si, a coarser mesh of k-points may change the gradient by up to a quarter, or by 0.04 × 10²¹ V/m² where it is small."]}, "run_times": {"this_property": ["r²SCAN single point with electric field gradients (6 atoms, 3,584 k-points): 14 s on 16 vCPUs (AMD EPYC).", "r²SCAN single point with electric field gradients (6 atoms, 1,690 k-points): 27 s on 4 vCPUs (AMD EPYC).", "r²SCAN single point (6 atoms, 784 k-points): 22 s on 4 vCPUs (AMD EPYC).", "Together these used 7.0 vCPU-minutes."]}}